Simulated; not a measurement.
{"material": "La₂Ni₃ on diamond(111)", "family": "contacts to diamond", "design": {"semiconductor": "diamond", "face": "(111)", "contact": "La2Ni3", "termination": null}, "name": "La₂Ni₃ on diamond(111)", "semiconductor": "diamond", "semiconductor_face": "(111)", "contact": "La2Ni3", "contact_structure": "relaxed from COD 1540869", "contact_space_group": "Cmce", "spin": "none, so any magnetic order is left out", "terminating_element": null, "segregated_element": null, "method": "Periodic cells of alternating semiconductor and contact, each with two interfaces and its own orientation of the contact, which takes the strain. The learned potential PET-MAD chose each cell's endings and arrangement. Our DFT code then relaxed all but the semiconductor's middle in r²SCAN (PAW, 480 eV). A barrier joins r²SCAN's Fermi level to the bulk's HSE06 band edges through the electrostatic potential in that middle, with spin–orbit coupling in the valence edge. It and the interface energy are means of the cell's two interfaces. The interface energy is against the bulk semiconductor and the strained contact, whose strain energy is the learned potential's, at the chemical potentials given, which are in the middle of any range that is left free, and against the pure element for any added atoms. That with no reservoir has each cell at the potentials that favour it least, of those that the two crystals allow. A relaxation has settled once its forces are under 0.12 eV/Å and the next step promises under 0.03 eV, or once they are under 0.35 eV/Å and two steps have gained under 0.03 eV.", "check_against_measurements": {"summary": "This method failed its comparison with measurements on such contacts. Against published hole barriers of 38 contacts on bare or terminated diamond, it was 0.62 eV off (root mean square), and 0.31 eV too high on average. The difference between two contacts or terminations was 0.66 eV off, which ties with the 0.67 eV of predicting none. Compounds and interface energies are unchecked. That comparison came before terminated faces were made to keep their order, and a rerun of most of those cases was no better. The calculated gap is 5.30 eV, against a measured 5.47 (as quoted by Baumann and Nemanich, Journal of Applied Physics 83, 2072, 1998). So these values are this method's, and aren't known to be a real contact's.", "properties": {}}, "notes": ["every interface is clean and at 0 K; the search lets the outer 3 to 4 Å of each crystal mix, which for a reactive metal can take up most or all of the contact, as that may be only 11 Å thick", "the search is short and can miss the lowest arrangement, and the barriers have no image lowering or band bending", "the k-mesh is shifted to leave out the zone's centre, so states at a band's very edge aren't sampled; a negative barrier means that the Fermi level lies in the band, and its size is rough", "VASP supplied the band edges' small steps from the k-mesh to the true extrema, and the spin–orbit shift"], "electron_barrier_eV": 4.02, "hole_barrier_eV": 1.27, "hse06_band_gap_eV": 5.3, "interface_energy_J_per_m2": 2.79, "interface_energy_with_no_reservoir_J_per_m2": 2.79, "values_are": "means over the cells", "cells_without_a_result": 0, "barrier_standard_error_eV": 0.1, "barrier_standard_error_is": "from the 0.14 eV by which such a contact's cells usually scatter", "chemical_potentials_against_the_elements_eV": {"C": 0.0, "La": -0.34, "Ni": -0.23}, "cells": [{"contact_face": "(021)", "contact_strains_percent": [1.5, -6.0], "area_angstrom2": 43.9, "formula": "C144La14Ni21", "electron_barrier_eV": 4.02, "hole_barrier_eV": 1.28, "interface_energy_J_per_m2": 2.81, "k_mesh": [6, 4, 1], "largest_force_eV_per_angstrom": 0.329, "relaxation_settled": true, "thickest_mixed_layer_angstrom": 0.0, "contact_atoms": 35, "contact_atoms_over_3.6_angstrom_from_the_semiconductors": 25, "structure_from_the_learned_potential": {"lattice_angstrom": [[-5.035, 0.0, 0.0], [2.518, -8.722, 0.0], [-2.516, 3.309, 33.517]], "species": ["Ni", "Ni", "Ni", "Ni", "Ni", "La", "La", "Ni", "La", "Ni", "C", "C", "C", "C", "C", "C", "C", "C", "C", "C", "C", "C", "C", "C", "C", "C", "C", "C", "C", "C", "C", "C", "C", "C", "C", "C", "C", "C", "C", "C", "C", "C", "C", "C", "C", "C", "C", "C", "C", "C", "C", "C", "C", "C", "C", "C", "C", "C", "C", "C", "C", "C", "C", "C", "C", "C", "C", "C", "C", "C", "C", "C", "C", "C", "C", "C", "C", "C", "C", "C", "C", "C", "C", "C", "C", "C", "C", "C", "C", "C", "C", "C", "C", "C", "C", "C", "C", "C", "C", "C", "C", "C", "C", "C", "C", "C", "C", "C", "C", "C", "C", "C", "C", "C", "C", "C", "C", "C", "C", "C", "C", "C", "C", "C", "C", "C", "C", "C", "C", "C", "C", "C", "C", "C", "C", "C", "C", "C", "C", "C", "C", "C", "C", "C", "C", "C", "C", "C", "C", "C", "C", "C", "C", "C", "Ni", "La", "Ni", "La", "La", "Ni", "Ni", "Ni", "Ni", "Ni", "La", "La", "Ni", "La", "La", "Ni", "Ni", "Ni", "Ni", "Ni", "La", "La", "Ni", "La", "La"], "cartesian_positions_angstrom": [[-1.212, -0.806, -12.91], [-3.832, -0.805, -12.912], [-2.522, -2.825, -12.626], [1.283, -4.868, -12.364], [-1.298, -4.866, -12.363], [-2.521, -7.051, -10.798], [-0.003, -2.894, -10.736], [-0.009, -5.744, -10.486], [-2.518, -0.359, -10.454], [-2.527, -4.325, -10.113], [-0.005, -1.441, -8.497], [-0.004, -5.822, -8.49], [1.26, -7.998, -8.473], [-1.267, -7.993, -8.472], [-3.748, -3.658, -8.454], [-1.302, -3.663, -8.456], [-2.521, -5.768, -8.444], [-2.529, -1.484, -8.388], [-0.009, -2.908, -8.046], [-2.524, -7.272, -8.038], [-0.0, -7.275, -7.998], [-3.791, -0.732, -7.994], [-1.258, -0.738, -7.998], [-1.252, -5.094, -7.96], [1.246, -5.094, -7.962], [-2.523, -2.915, -7.95], [-0.004, -7.271, -6.42], [-2.518, -7.259, -6.426], [-3.786, -0.725, -6.412], [-1.262, -0.725, -6.418], [-0.005, -2.907, -6.426], [-1.254, -5.089, -6.4], [1.248, -5.094, -6.403], [-2.523, -2.92, -6.398], [-2.524, -8.717, -5.914], [-0.008, -8.72, -5.92], [-1.259, -6.546, -5.907], [1.253, -6.55, -5.912], [-0.002, -4.357, -5.908], [-1.265, -2.184, -5.909], [-3.783, -2.182, -5.916], [-2.522, -4.369, -5.896], [2.521, -8.724, -4.368], [1.261, -6.549, -4.358], [-0.002, -4.362, -4.36], [-2.517, 0.0, -4.368], [-1.261, -6.551, -4.359], [-1.256, -2.184, -4.357], [-3.778, -2.186, -4.367], [-2.517, -4.366, -4.357], [-0.001, -1.455, -3.857], [1.268, -8.002, -3.85], [-0.002, -5.823, -3.85], [-2.517, -1.457, -3.852], [-1.265, -8.0, -3.851], [-2.516, -5.816, -3.848], [-3.777, -3.641, -3.846], [-1.262, -3.636, -3.847], [0.0, -1.454, -2.313], [1.259, -7.995, -2.313], [0.0, -5.814, -2.313], [-2.518, -1.454, -2.313], [-1.259, -7.995, -2.313], [-2.518, -5.814, -2.313], [-3.777, -3.634, -2.313], [-1.259, -3.634, -2.313], [-3.777, -0.727, -1.799], [-2.518, -7.268, -1.799], [1.259, -5.088, -1.799], [-1.259, -0.727, -1.799], [0.0, -7.268, -1.799], [-1.259, -5.088, -1.799], [-2.518, -2.907, -1.799], [0.0, -2.907, -1.799], [-3.777, -0.727, -0.257], [-2.518, -7.268, -0.257], [1.259, -5.088, -0.257], [-1.259, -0.727, -0.257], [0.0, -7.268, -0.257], [-1.259, -5.088, -0.257], [-2.518, -2.907, -0.257], [0.0, -2.907, -0.257], [-2.518, 0.0, 0.257], [-1.259, -6.541, 0.257], [-2.518, -4.361, 0.257], [0.0, 0.0, 0.257], [1.259, -6.541, 0.257], [0.0, -4.361, 0.257], [-1.259, -2.18, 0.257], [-3.777, -2.18, 0.257], [-2.518, 0.0, 1.799], [-1.259, -6.541, 1.799], [-2.518, -4.361, 1.799], [0.0, 0.0, 1.799], [1.259, -6.541, 1.799], [0.0, -4.361, 1.799], [-1.259, -2.18, 1.799], [-3.777, -2.18, 1.799], [1.259, -7.995, 2.313], [0.0, -5.814, 2.313], [-1.259, -3.634, 2.313], [-1.259, -7.995, 2.313], [-2.518, -5.814, 2.313], [-3.777, -3.634, 2.313], [0.0, -1.454, 2.313], [-2.518, -1.454, 2.313], [1.256, -7.992, 3.851], [0.001, -5.813, 3.856], [-1.264, -3.639, 3.845], [-1.259, -7.99, 3.854], [-2.519, -5.816, 3.85], [-3.776, -3.64, 3.847], [0.0, -1.453, 3.846], [-2.522, -1.455, 3.85], [-0.002, -2.907, 4.353], [0.0, -7.267, 4.366], [-2.52, -2.911, 4.36], [-3.779, -0.723, 4.361], [-2.521, -7.272, 4.367], [1.263, -5.09, 4.368], [-1.261, -0.726, 4.357], [-1.264, -5.09, 4.365], [-0.001, -2.902, 5.894], [-2.518, -2.906, 5.903], [-3.777, -0.728, 5.911], [-1.263, -0.728, 5.905], [-1.258, -5.089, 5.916], [0.0, -7.272, 5.917], [-2.517, -7.28, 5.92], [1.261, -5.087, 5.915], [0.002, -4.349, 6.394], [-3.772, -2.182, 6.408], [-1.264, -2.18, 6.4], [1.264, -6.546, 6.411], [-1.264, -6.548, 6.413], [-0.001, -8.726, 6.421], [-0.002, -0.017, 6.42], [-2.516, -4.355, 6.425], [0.0, -4.354, 7.944], [-3.769, -2.177, 7.964], [-1.271, -2.176, 7.956], [1.264, -6.54, 7.992], [-1.265, -6.537, 7.993], [-0.005, -8.724, 7.999], [-2.519, -8.73, 8.03], [-2.517, -4.364, 8.046], [0.0, -5.785, 8.39], [-0.004, -1.508, 8.449], [-1.223, -3.608, 8.454], [-3.811, -3.612, 8.454], [1.262, -8.003, 8.468], [-1.268, -7.999, 8.47], [-2.519, -5.83, 8.493], [-2.518, -1.456, 8.491], [-0.001, -2.95, 10.119], [0.005, -6.919, 10.458], [-2.523, -1.539, 10.485], [-2.516, -4.393, 10.735], [-0.001, -0.229, 10.793], [-3.809, -2.41, 12.357], [-1.232, -2.41, 12.358], [0.0, -4.448, 12.626], [1.307, -6.474, 12.898], [-1.315, -6.475, 12.897], [-2.521, -0.182, 13.666], [-2.519, -4.255, 14.234], [-2.521, -7.582, 14.682], [-0.003, -2.124, 15.077], [-0.002, -6.189, 15.577], [-1.254, -8.671, 16.456], [1.248, -8.67, 16.46], [-2.518, -1.983, 16.761], [-3.773, -4.017, 17.051], [-1.27, -4.016, 17.053], [-2.519, -6.492, 17.932], [-0.0, -1.839, 18.436], [-0.002, -5.106, 18.829], [-0.003, -8.428, 19.281], [-2.521, -3.777, 19.853]]}, "structure_relaxed_in_r2scan": {"lattice_angstrom": [[-5.035, 0.0, 0.0], [2.518, -8.722, 0.0], [-2.506, 3.352, 33.74]], "species": ["Ni", "Ni", "Ni", "Ni", "Ni", "La", "La", "Ni", "La", "Ni", "C", "C", "C", "C", "C", "C", "C", "C", "C", "C", "C", "C", "C", "C", "C", "C", "C", "C", "C", "C", "C", "C", "C", "C", "C", "C", "C", "C", "C", "C", "C", "C", "C", "C", "C", "C", "C", "C", "C", "C", "C", "C", "C", "C", "C", "C", "C", "C", "C", "C", "C", "C", "C", "C", "C", "C", "C", "C", "C", "C", "C", "C", "C", "C", "C", "C", "C", "C", "C", "C", "C", "C", "C", "C", "C", "C", "C", "C", "C", "C", "C", "C", "C", "C", "C", "C", "C", "C", "C", "C", "C", "C", "C", "C", "C", "C", "C", "C", "C", "C", "C", "C", "C", "C", "C", "C", "C", "C", "C", "C", "C", "C", "C", "C", "C", "C", "C", "C", "C", "C", "C", "C", "C", "C", "C", "C", "C", "C", "C", "C", "C", "C", "C", "C", "C", "C", "C", "C", "C", "C", "C", "C", "C", "C", "Ni", "La", "Ni", "La", "La", "Ni", "Ni", "Ni", "Ni", "Ni", "La", "La", "Ni", "La", "La", "Ni", "Ni", "Ni", "Ni", "Ni", "La", "La", "Ni", "La", "La"], "cartesian_positions_angstrom": [[-1.213, -0.842, -13.017], [-3.837, -0.839, -13.016], [-2.524, -2.863, -12.674], [1.283, -4.926, -12.408], [-1.288, -4.926, -12.409], [-2.522, -7.038, -10.779], [-0.004, -2.927, -10.773], [-0.001, -5.776, -10.523], [-2.52, -0.44, -10.445], [-2.521, -4.285, -10.133], [0.001, -1.443, -8.514], [-0.001, -5.827, -8.507], [1.253, -7.999, -8.465], [-1.253, -7.998, -8.465], [-3.742, -3.655, -8.481], [-1.291, -3.657, -8.479], [-2.519, -5.771, -8.47], [-2.519, -1.48, -8.354], [0.001, -2.911, -8.079], [-2.518, -7.266, -8.057], [-0.001, -7.273, -8.004], [-3.787, -0.728, -7.995], [-1.248, -0.73, -7.997], [-1.254, -5.095, -7.984], [1.252, -5.093, -7.986], [-2.516, -2.916, -7.962], [0.002, -7.265, -6.422], [-2.52, -7.257, -6.427], [-3.782, -0.731, -6.414], [-1.255, -0.719, -6.415], [-0.004, -2.909, -6.44], [-1.252, -5.091, -6.418], [1.25, -5.094, -6.421], [-2.516, -2.919, -6.401], [-2.516, -8.714, -5.926], [-0.003, -8.72, -5.921], [-1.259, -6.542, -5.921], [1.258, -6.541, -5.914], [0.001, -4.359, -5.922], [-1.263, -2.176, -5.924], [-3.776, -2.188, -5.918], [-2.52, -4.374, -5.909], [2.521, -8.72, -4.369], [1.256, -6.548, -4.363], [-0.002, -4.358, -4.372], [-2.519, 0.0, -4.374], [-1.256, -6.539, -4.369], [-1.256, -2.183, -4.371], [-3.779, -2.183, -4.365], [-2.517, -4.366, -4.367], [-0.001, -1.456, -3.857], [1.259, -8.002, -3.856], [0.002, -5.81, -3.858], [-2.517, -1.451, -3.861], [-1.257, -7.992, -3.857], [-2.519, -5.821, -3.856], [-3.778, -3.638, -3.857], [-1.258, -3.635, -3.855], [0.0, -1.454, -2.313], [1.259, -7.995, -2.313], [0.0, -5.814, -2.313], [-2.518, -1.454, -2.313], [-1.259, -7.995, -2.313], [-2.518, -5.814, -2.313], [-3.777, -3.634, -2.313], [-1.259, -3.634, -2.313], [-3.777, -0.727, -1.799], [-2.518, -7.268, -1.799], [1.259, -5.088, -1.799], [-1.259, -0.727, -1.799], [0.0, -7.268, -1.799], [-1.259, -5.088, -1.799], [-2.518, -2.907, -1.799], [0.0, -2.907, -1.799], [-3.777, -0.727, -0.257], [-2.518, -7.268, -0.257], [1.259, -5.088, -0.257], [-1.259, -0.727, -0.257], [0.0, -7.268, -0.257], [-1.259, -5.088, -0.257], [-2.518, -2.907, -0.257], [0.0, -2.907, -0.257], [-2.518, 0.0, 0.257], [-1.259, -6.541, 0.257], [-2.518, -4.361, 0.257], [0.0, 0.0, 0.257], [1.259, -6.541, 0.257], [0.0, -4.361, 0.257], [-1.259, -2.18, 0.257], [-3.777, -2.18, 0.257], [-2.518, 0.0, 1.799], [-1.259, -6.541, 1.799], [-2.518, -4.361, 1.799], [0.0, 0.0, 1.799], [1.259, -6.541, 1.799], [0.0, -4.361, 1.799], [-1.259, -2.18, 1.799], [-3.777, -2.18, 1.799], [1.259, -7.995, 2.313], [0.0, -5.814, 2.313], [-1.259, -3.634, 2.313], [-1.259, -7.995, 2.313], [-2.518, -5.814, 2.313], [-3.777, -3.634, 2.313], [0.0, -1.454, 2.313], [-2.518, -1.454, 2.313], [1.259, -7.993, 3.856], [-0.0, -5.814, 3.859], [-1.261, -3.636, 3.856], [-1.26, -7.995, 3.856], [-2.518, -5.812, 3.857], [-3.776, -3.637, 3.855], [-0.0, -1.452, 3.856], [-2.518, -1.453, 3.859], [-0.0, -2.908, 4.363], [-0.002, -7.268, 4.37], [-2.519, -2.91, 4.367], [-3.777, -0.725, 4.368], [-2.517, -7.269, 4.367], [1.262, -5.088, 4.374], [-1.259, -0.724, 4.365], [-1.262, -5.088, 4.372], [-0.001, -2.896, 5.904], [-2.518, -2.905, 5.917], [-3.777, -0.73, 5.919], [-1.259, -0.727, 5.916], [-1.26, -5.084, 5.924], [-0.0, -7.276, 5.918], [-2.517, -7.275, 5.922], [1.26, -5.086, 5.926], [0.0, -4.35, 6.4], [-3.77, -2.179, 6.42], [-1.266, -2.176, 6.42], [1.261, -6.546, 6.412], [-1.261, -6.544, 6.411], [-0.001, -8.728, 6.421], [-0.001, -0.01, 6.426], [-2.518, -4.352, 6.44], [-0.001, -4.352, 7.96], [-3.772, -2.174, 7.986], [-1.265, -2.176, 7.985], [1.269, -6.542, 7.993], [-1.268, -6.54, 7.993], [-0.0, -8.72, 8.002], [-2.517, -8.725, 8.055], [-2.519, -4.36, 8.076], [0.002, -5.788, 8.354], [-0.001, -1.497, 8.471], [-1.227, -3.614, 8.48], [-3.81, -3.613, 8.481], [1.252, -7.993, 8.464], [-1.253, -7.992, 8.464], [-2.518, -5.829, 8.513], [-2.518, -1.443, 8.508], [-0.001, -2.997, 10.136], [-0.007, -6.833, 10.438], [-2.519, -1.493, 10.522], [-2.522, -4.356, 10.765], [-0.001, -0.233, 10.772], [-3.808, -2.355, 12.393], [-1.236, -2.356, 12.395], [-0.002, -4.42, 12.648], [1.311, -6.442, 12.99], [-1.313, -6.438, 12.991], [-2.521, -0.076, 13.668], [-2.521, -4.158, 14.214], [-2.518, -7.55, 14.773], [-0.004, -2.034, 15.139], [0.004, -6.182, 15.652], [-1.247, -8.646, 16.571], [1.248, -8.649, 16.572], [-2.518, -1.968, 16.844], [-3.765, -4.009, 17.121], [-1.271, -4.013, 17.123], [-2.52, -6.475, 18.046], [0.004, -1.904, 18.552], [0.002, -5.119, 18.917], [0.005, -8.499, 19.497], [-2.511, -3.86, 20.043]]}}, {"contact_face": "(021)", "contact_strains_percent": [1.5, -6.0], "area_angstrom2": 43.9, "formula": "C160La14Ni21", "electron_barrier_eV": 4.03, "hole_barrier_eV": 1.27, "interface_energy_J_per_m2": 2.78, "k_mesh": [6, 4, 1], "largest_force_eV_per_angstrom": 0.215, "relaxation_settled": true, "thickest_mixed_layer_angstrom": 0.0, "contact_atoms": 35, "contact_atoms_over_3.6_angstrom_from_the_semiconductors": 25, "structure_from_the_learned_potential": {"lattice_angstrom": [[-5.035, 0.0, 0.0], [2.518, -8.722, 0.0], [-0.001, -3.985, 35.669]], "species": ["Ni", "Ni", "Ni", "Ni", "Ni", "La", "La", "Ni", "La", "Ni", "C", "C", "C", "C", "C", "C", "C", "C", "C", "C", "C", "C", "C", "C", "C", "C", "C", "C", "C", "C", "C", "C", "C", "C", "C", "C", "C", "C", "C", "C", "C", "C", "C", "C", "C", "C", "C", "C", "C", "C", "C", "C", "C", "C", "C", "C", "C", "C", "C", "C", "C", "C", "C", "C", "C", "C", "C", "C", "C", "C", "C", "C", "C", "C", "C", "C", "C", "C", "C", "C", "C", "C", "C", "C", "C", "C", "C", "C", "C", "C", "C", "C", "C", "C", "C", "C", "C", "C", "C", "C", "C", "C", "C", "C", "C", "C", "C", "C", "C", "C", "C", "C", "C", "C", "C", "C", "C", "C", "C", "C", "C", "C", "C", "C", "C", "C", "C", "C", "C", "C", "C", "C", "C", "C", "C", "C", "C", "C", "C", "C", "C", "C", "C", "C", "C", "C", "C", "C", "C", "C", "C", "C", "C", "C", "C", "C", "C", "C", "C", "C", "C", "C", "C", "C", "C", "C", "C", "C", "C", "C", "Ni", "La", "Ni", "La", "La", "Ni", "Ni", "Ni", "Ni", "Ni", "La", "La", "Ni", "La", "La", "Ni", "Ni", "Ni", "Ni", "Ni", "La", "La", "Ni", "La", "La"], "cartesian_positions_angstrom": [[1.307, -7.572, -15.033], [-1.305, -7.576, -15.026], [0.003, -5.504, -14.854], [-1.288, -3.497, -14.445], [-3.737, -3.5, -14.443], [0.01, -1.472, -12.866], [-2.512, -5.558, -12.777], [0.001, -4.292, -12.535], [0.012, -7.62, -12.514], [-2.513, -2.752, -12.214], [-2.514, -8.718, -10.566], [0.005, -4.354, -10.557], [-3.731, -2.201, -10.529], [-1.295, -2.202, -10.527], [-1.253, -6.536, -10.524], [1.264, -6.535, -10.523], [-2.513, -4.322, -10.5], [-2.513, -0.026, -10.439], [0.005, -1.461, -10.122], [-2.512, -5.817, -10.072], [-1.263, -7.998, -10.058], [0.005, -5.808, -10.052], [1.274, -7.997, -10.053], [-3.774, -3.635, -10.029], [-1.251, -3.637, -10.029], [-2.513, -1.454, -10.006], [0.001, -1.467, -8.485], [0.005, -5.824, -8.477], [-3.773, -3.631, -8.47], [-1.257, -7.996, -8.476], [-2.515, -5.8, -8.474], [-1.253, -3.633, -8.469], [1.268, -7.995, -8.47], [-2.513, -1.464, -8.459], [-1.252, -0.731, -7.976], [0.004, -2.916, -7.965], [-1.248, -5.086, -7.973], [-3.776, -0.731, -7.98], [0.004, -7.276, -7.964], [1.256, -5.082, -7.971], [-2.51, -7.262, -7.976], [-2.513, -2.91, -7.951], [0.008, -2.901, -6.416], [-1.25, -0.73, -6.421], [-1.254, -5.086, -6.424], [-2.512, -2.918, -6.409], [1.266, -5.087, -6.422], [-3.787, -0.729, -6.429], [0.001, -7.272, -6.413], [-2.516, -7.265, -6.425], [0.007, -4.36, -5.914], [-3.768, -2.178, -5.902], [-2.519, -0.01, -5.92], [-2.51, -4.369, -5.9], [0.0, 0.004, -5.903], [-1.26, -6.539, -5.914], [1.263, -6.538, -5.907], [-1.254, -2.182, -5.909], [-2.515, -4.361, -4.361], [0.006, -4.354, -4.374], [-3.769, -2.18, -4.363], [-2.513, -8.726, -4.362], [-1.255, -2.182, -4.37], [-2.52, 0.001, -4.378], [1.259, -6.545, -4.364], [-1.256, -6.539, -4.372], [0.004, -1.459, -3.857], [1.26, -7.999, -3.858], [0.003, -5.809, -3.858], [-2.51, -1.448, -3.854], [-1.257, -7.994, -3.854], [-2.517, -5.818, -3.854], [-3.774, -3.635, -3.853], [-1.252, -3.636, -3.854], [0.0, -1.454, -2.313], [1.259, -7.995, -2.313], [0.0, -5.814, -2.313], [-2.518, -1.454, -2.313], [-1.259, -7.995, -2.313], [-2.518, -5.814, -2.313], [-3.777, -3.634, -2.313], [-1.259, -3.634, -2.313], [-3.777, -0.727, -1.799], [-2.518, -7.268, -1.799], [1.259, -5.088, -1.799], [-1.259, -0.727, -1.799], [0.0, -7.268, -1.799], [-1.259, -5.088, -1.799], [-2.518, -2.907, -1.799], [0.0, -2.907, -1.799], [-3.777, -0.727, -0.257], [-2.518, -7.268, -0.257], [1.259, -5.088, -0.257], [-1.259, -0.727, -0.257], [0.0, -7.268, -0.257], [-1.259, -5.088, -0.257], [-2.518, -2.907, -0.257], [0.0, -2.907, -0.257], [-2.518, 0.0, 0.257], [-1.259, -6.541, 0.257], [-2.518, -4.361, 0.257], [0.0, 0.0, 0.257], [1.259, -6.541, 0.257], [0.0, -4.361, 0.257], [-1.259, -2.18, 0.257], [-3.777, -2.18, 0.257], [-2.518, 0.0, 1.799], [-1.259, -6.541, 1.799], [-2.518, -4.361, 1.799], [0.0, 0.0, 1.799], [1.259, -6.541, 1.799], [0.0, -4.361, 1.799], [-1.259, -2.18, 1.799], [-3.777, -2.18, 1.799], [1.259, -7.995, 2.313], [0.0, -5.814, 2.313], [-1.259, -3.634, 2.313], [-1.259, -7.995, 2.313], [-2.518, -5.814, 2.313], [-3.777, -3.634, 2.313], [0.0, -1.454, 2.313], [-2.518, -1.454, 2.313], [1.263, -7.993, 3.853], [0.008, -5.81, 3.858], [-1.252, -3.627, 3.856], [-1.253, -8.002, 3.86], [-2.507, -5.814, 3.854], [-3.774, -3.64, 3.861], [-0.003, -1.452, 3.86], [-2.516, -1.452, 3.856], [0.007, -2.905, 4.37], [-2.515, -2.909, 4.366], [0.006, -7.269, 4.362], [-1.264, -0.722, 4.37], [-3.773, -0.734, 4.374], [1.27, -5.093, 4.37], [-2.515, -7.266, 4.363], [-1.252, -5.081, 4.376], [0.003, -2.909, 5.915], [-2.514, -2.909, 5.914], [-2.515, -7.261, 5.902], [0.003, -7.265, 5.91], [-1.25, -5.087, 5.921], [1.264, -5.081, 5.912], [-1.254, -0.723, 5.919], [-3.764, -0.726, 5.924], [2.523, -8.711, 6.401], [-1.251, -6.542, 6.415], [1.255, -6.536, 6.413], [-2.511, -4.363, 6.423], [-3.769, -2.185, 6.418], [-1.26, -2.179, 6.418], [0.006, -4.36, 6.425], [-2.506, 0.007, 6.438], [2.529, -8.718, 7.953], [1.263, -6.537, 7.979], [-1.248, -6.538, 7.984], [0.004, -4.363, 8.0], [-3.765, -2.177, 8.001], [-1.259, -2.177, 8.003], [-2.512, -4.358, 8.02], [0.012, -8.717, 8.074], [0.005, -1.426, 8.383], [-2.511, -5.852, 8.446], [-1.253, -3.637, 8.47], [-3.772, -3.638, 8.469], [1.31, -7.972, 8.475], [-1.288, -7.976, 8.477], [0.008, -5.818, 8.501], [-2.514, -1.461, 8.51], [-2.512, -7.445, 10.172], [0.016, -2.552, 10.466], [0.002, -5.892, 10.479], [-2.51, -4.632, 10.721], [-2.508, -0.002, 10.817], [1.296, -6.694, 12.382], [-1.29, -6.694, 12.382], [0.005, -4.69, 12.804], [-1.302, -2.62, 12.962], [-3.725, -2.62, 12.965], [0.005, -0.204, 13.629], [-2.508, -4.832, 14.304], [-2.51, -1.504, 14.725], [0.008, -6.948, 15.118], [0.009, -2.883, 15.646], [-1.242, -0.394, 16.471], [-3.782, -0.393, 16.472], [-2.509, -7.091, 16.809], [1.276, -5.066, 17.134], [-1.266, -5.065, 17.135], [-2.512, -2.578, 17.972], [0.008, -7.23, 18.493], [0.007, -3.961, 18.882], [0.008, -0.625, 19.308], [-2.512, -5.254, 19.994]]}, "structure_relaxed_in_r2scan": {"lattice_angstrom": [[-5.035, 0.0, 0.0], [2.518, -8.722, 0.0], [0.019, -3.957, 35.876]], "species": ["Ni", "Ni", "Ni", "Ni", "Ni", "La", "La", "Ni", "La", "Ni", "C", "C", "C", "C", "C", "C", "C", "C", "C", "C", "C", "C", "C", "C", "C", "C", "C", "C", "C", "C", "C", "C", "C", "C", "C", "C", "C", "C", "C", "C", "C", "C", "C", "C", "C", "C", "C", "C", "C", "C", "C", "C", "C", "C", "C", "C", "C", "C", "C", "C", "C", "C", "C", "C", "C", "C", "C", "C", "C", "C", "C", "C", "C", "C", "C", "C", "C", "C", "C", "C", "C", "C", "C", "C", "C", "C", "C", "C", "C", "C", "C", "C", "C", "C", "C", "C", "C", "C", "C", "C", "C", "C", "C", "C", "C", "C", "C", "C", "C", "C", "C", "C", "C", "C", "C", "C", "C", "C", "C", "C", "C", "C", "C", "C", "C", "C", "C", "C", "C", "C", "C", "C", "C", "C", "C", "C", "C", "C", "C", "C", "C", "C", "C", "C", "C", "C", "C", "C", "C", "C", "C", "C", "C", "C", "C", "C", "C", "C", "C", "C", "C", "C", "C", "C", "C", "C", "C", "C", "C", "C", "Ni", "La", "Ni", "La", "La", "Ni", "Ni", "Ni", "Ni", "Ni", "La", "La", "Ni", "La", "La", "Ni", "Ni", "Ni", "Ni", "Ni", "La", "La", "Ni", "La", "La"], "cartesian_positions_angstrom": [[1.306, -7.578, -15.118], [-1.307, -7.576, -15.117], [-0.002, -5.526, -14.874], [-1.278, -3.506, -14.465], [-3.757, -3.507, -14.46], [-0.001, -1.501, -12.863], [-2.516, -5.565, -12.78], [-0.004, -4.359, -12.566], [0.002, -7.636, -12.493], [-2.518, -2.755, -12.233], [-2.519, -8.708, -10.579], [-0.001, -4.367, -10.565], [-3.741, -2.197, -10.549], [-1.295, -2.197, -10.547], [-1.25, -6.544, -10.499], [1.25, -6.544, -10.5], [-2.518, -4.327, -10.512], [-2.519, -0.022, -10.396], [-0.0, -1.453, -10.136], [-2.518, -5.815, -10.088], [-1.27, -7.997, -10.05], [-0.001, -5.811, -10.046], [1.268, -7.996, -10.05], [-3.78, -3.638, -10.046], [-1.257, -3.638, -10.045], [-2.518, -1.459, -10.015], [-0.0, -1.468, -8.503], [-0.0, -5.814, -8.471], [-3.782, -3.635, -8.476], [-1.26, -7.994, -8.462], [-2.518, -5.806, -8.47], [-1.254, -3.637, -8.477], [1.259, -7.992, -8.462], [-2.517, -1.456, -8.456], [-1.253, -0.729, -7.98], [-0.001, -2.912, -7.973], [-1.256, -5.087, -7.971], [-3.783, -0.731, -7.979], [-0.002, -7.265, -7.966], [1.255, -5.086, -7.972], [-2.518, -7.265, -7.975], [-2.517, -2.912, -7.967], [-0.0, -2.906, -6.422], [-1.253, -0.729, -6.429], [-1.263, -5.086, -6.421], [-2.519, -2.906, -6.424], [1.261, -5.087, -6.422], [-3.779, -0.731, -6.428], [0.001, -7.274, -6.418], [-2.517, -7.262, -6.42], [-0.0, -4.362, -5.913], [-3.778, -2.181, -5.908], [-2.516, -0.007, -5.913], [-2.519, -4.358, -5.908], [0.002, 0.0, -5.919], [-1.256, -6.54, -5.912], [1.258, -6.54, -5.911], [-1.259, -2.18, -5.912], [-2.519, -4.362, -4.365], [-0.001, -4.359, -4.368], [-3.78, -2.179, -4.366], [-2.515, -8.719, -4.374], [-1.258, -2.18, -4.369], [-2.516, -0.002, -4.368], [1.26, -6.543, -4.367], [-1.257, -6.542, -4.368], [-0.002, -1.449, -3.854], [1.262, -7.997, -3.855], [0.001, -5.813, -3.856], [-2.518, -1.456, -3.855], [-1.257, -7.996, -3.855], [-2.516, -5.816, -3.854], [-3.778, -3.633, -3.855], [-1.261, -3.633, -3.855], [0.0, -1.454, -2.313], [1.259, -7.995, -2.313], [0.0, -5.814, -2.313], [-2.518, -1.454, -2.313], [-1.259, -7.995, -2.313], [-2.518, -5.814, -2.313], [-3.777, -3.634, -2.313], [-1.259, -3.634, -2.313], [-3.777, -0.727, -1.799], [-2.518, -7.268, -1.799], [1.259, -5.088, -1.799], [-1.259, -0.727, -1.799], [0.0, -7.268, -1.799], [-1.259, -5.088, -1.799], [-2.518, -2.907, -1.799], [0.0, -2.907, -1.799], [-3.777, -0.727, -0.257], [-2.518, -7.268, -0.257], [1.259, -5.088, -0.257], [-1.259, -0.727, -0.257], [0.0, -7.268, -0.257], [-1.259, -5.088, -0.257], [-2.518, -2.907, -0.257], [0.0, -2.907, -0.257], [-2.518, 0.0, 0.257], [-1.259, -6.541, 0.257], [-2.518, -4.361, 0.257], [0.0, 0.0, 0.257], [1.259, -6.541, 0.257], [0.0, -4.361, 0.257], [-1.259, -2.18, 0.257], [-3.777, -2.18, 0.257], [-2.518, 0.0, 1.799], [-1.259, -6.541, 1.799], [-2.518, -4.361, 1.799], [0.0, 0.0, 1.799], [1.259, -6.541, 1.799], [0.0, -4.361, 1.799], [-1.259, -2.18, 1.799], [-3.777, -2.18, 1.799], [1.259, -7.995, 2.313], [0.0, -5.814, 2.313], [-1.259, -3.634, 2.313], [-1.259, -7.995, 2.313], [-2.518, -5.814, 2.313], [-3.777, -3.634, 2.313], [0.0, -1.454, 2.313], [-2.518, -1.454, 2.313], [1.258, -7.992, 3.855], [-0.002, -5.814, 3.857], [-1.258, -3.633, 3.856], [-1.258, -7.994, 3.855], [-2.515, -5.814, 3.854], [-3.779, -3.638, 3.855], [-0.001, -1.45, 3.859], [-2.518, -1.453, 3.856], [0.001, -2.904, 4.365], [-2.52, -2.911, 4.361], [-0.001, -7.27, 4.37], [-1.264, -0.722, 4.368], [-3.773, -0.725, 4.369], [1.26, -5.091, 4.365], [-2.517, -7.267, 4.366], [-1.26, -5.085, 4.368], [0.0, -2.908, 5.913], [-2.518, -2.912, 5.916], [-2.517, -7.262, 5.91], [0.002, -7.268, 5.922], [-1.258, -5.089, 5.918], [1.256, -5.087, 5.915], [-1.259, -0.725, 5.92], [-3.772, -0.724, 5.921], [2.519, -8.716, 6.4], [-1.252, -6.541, 6.42], [1.255, -6.538, 6.42], [-2.519, -4.368, 6.416], [-3.773, -2.182, 6.405], [-1.262, -2.183, 6.406], [-0.002, -4.361, 6.413], [-2.515, 0.007, 6.445], [2.518, -8.716, 7.959], [1.256, -6.536, 7.99], [-1.255, -6.536, 7.99], [0.001, -4.365, 7.989], [-3.766, -2.179, 7.994], [-1.268, -2.18, 7.994], [-2.517, -4.361, 8.032], [0.0, -8.72, 8.079], [0.002, -1.432, 8.339], [-2.517, -5.848, 8.455], [-1.249, -3.632, 8.443], [-3.785, -3.632, 8.442], [1.296, -7.978, 8.492], [-1.295, -7.977, 8.494], [0.0, -5.808, 8.51], [-2.516, -1.467, 8.521], [-2.517, -7.435, 10.183], [-0.0, -2.544, 10.435], [0.006, -5.82, 10.51], [-2.517, -4.621, 10.722], [-2.516, 0.034, 10.807], [1.277, -6.68, 12.406], [-1.276, -6.679, 12.401], [0.002, -4.659, 12.815], [-1.307, -2.608, 13.046], [-3.728, -2.61, 13.046], [0.008, -0.23, 13.662], [-2.511, -4.89, 14.26], [-2.513, -1.497, 14.823], [0.005, -7.003, 15.201], [0.006, -2.87, 15.721], [-1.227, -0.394, 16.594], [-3.787, -0.397, 16.599], [-2.508, -7.074, 16.9], [1.288, -5.03, 17.203], [-1.272, -5.033, 17.208], [-2.506, -2.557, 18.081], [0.014, -7.142, 18.602], [0.013, -3.921, 18.977], [0.012, -0.535, 19.551], [-2.506, -5.191, 20.151]]}}], "run_times": ["structure search with the learned potential PET-MAD, 2 runs (179 to 195 atoms): 977 to 1,069 s each on 16 vCPUs (AMD EPYC, Intel Xeon).", "r²SCAN relaxation in our DFT code, 2 runs (179 to 195 atoms): 404 to 747 s each on 16 vCPUs (AMD EPYC, Intel Xeon).", "r²SCAN single point in our DFT code (179 atoms): 754 s on 16 vCPUs (AMD EPYC).", "r²SCAN single point in our DFT code (195 atoms): 158 s on 16 vCPUs (AMD EPYC)."]}